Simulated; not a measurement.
{"formula": "Ag3As2Se4", "space_group": "C2/c", "property": "orbital make-up of the electronic states", "method": {"name": "r²SCAN, with Löwdin's projections of the states", "program": "our DFT code", "known_error": "In our tests on 61 crystals, our DFT code and VASP agreed within 0.05 eV on a centre and 1 point on a share nine times in ten, but another choice of orbitals often changes a share by 10 to 60% of itself, and typically moves a centre by 0.1 eV, or by 0.3 for an early metal's d and 0.7 for a metal's p."}, "notes": ["Our DFT code projects the states on free atoms' orbitals, made orthogonal by Löwdin's method, and our own script averages over energy, so counts and shares are approximate.", "A shell's centre is the mean energy of the middle 80% of its filled states, over all its element's atoms, and its marks are the means around their 10% and 90% points. Its count includes its share of the bonds, so a formally empty shell has one too.", "Energies are from the Fermi level, and states are counted down to −12 eV, or −17 for As 4s, As 4p and Se 4p. A shell may have gaps between its marks, so its centre is a mean and needn't be a level. Weight in a distant band can pull a mark far out, and the centre too.", "Densities of states are of both spins, and are converged to about 5%, except beside narrow peaks and in dips. Those at the Fermi level are averaged over about 0.1 eV, so beside a steep edge they take in its tail.", "The rest of the states lies in shells that aren't named, such as most elements' outer s, or in no orbital, as between the atoms. Most metals' empty p shells aren't projected on, so their neighbours' counts and shares take in part of that weight.", "These states are calculated without spin–orbit coupling, which would split Se 4p."], "values": {"filled_shells": {"Ag 4d": {"electrons_per_atom": 9.8, "centre_eV": -4.0, "lower_mark_eV": -5.0, "upper_mark_eV": -2.7}, "As 4s": {"electrons_per_atom": 1.8, "centre_eV": -10.96, "lower_mark_eV": -14.9, "upper_mark_eV": -4.3}, "As 4p": {"electrons_per_atom": 3.0, "centre_eV": null, "lower_mark_eV": null, "upper_mark_eV": -1.4}, "Se 4p": {"electrons_per_atom": 4.5, "centre_eV": -3.05, "lower_mark_eV": -5.9, "upper_mark_eV": -0.7}}, "states_at_the_fermi_level_per_eV_per_atom": 0.28, "mean_states_per_eV_per_atom_in_ranges_from_the_fermi_level": {"−1.5 to 0 eV": 0.51, "−0.3 to 0 eV": 0.36, "0 to 0.3 eV": 0.25, "0 to 1.5 eV": 0.16}, "shares_at_the_fermi_level_percent": {"Se 4p": 69, "Ag 4d": 18, "As 4p": 6, "As 4s": 1, "the rest": 6}, "states_at_the_fermi_level_per_eV_per_atom_of_its_element": {"Ag 4d": 0.15, "As 4s": 0.018, "As 4p": 0.078, "Se 4p": 0.43}}, "structure": {"cell": {"a": 12.134, "b": 12.249, "c": 5.642, "beta": 96.13}, "sites": [["Ag", "4e", 0, 0.0357, 0.25], ["Ag", "8f", 0.1296, 0.3772, 0.0299], ["As", "8f", 0.1538, 0.2047, 0.4854], ["Se", "8f", 0.0861, 0.3854, 0.5249], ["Se", "8f", 0.1547, 0.1289, 0.8802]], "relaxed_in": "r²SCAN", "starting_structure": "a calculated one from the Alexandria database"}, "ground_state": {"method": "r²SCAN", "program": "our DFT code", "energy_above_hull_meV_per_atom": 99, "magnetic_order": "none"}, "notes_on_the_results": {"notes": ["Part of As 4p lies far down, among the s bands, which pull its lower mark down to −10.3 eV, and can pull its centre too, which comes out at −4.18 eV, so neither is given as a value.", "Within 1.5 eV of the Fermi level the density of states, per eV and atom and averaged over about 0.1 eV, is highest (0.72) at −1.00 eV. Within 1.5 eV of the Fermi level it is lowest (0.063) at +0.55 eV."]}, "run_times": {"this_property": ["Our DFT code, r²SCAN single point with density of states (18 atoms, 112 k-points, 768-point k-mesh for the density of states): 80 s on 16 vCPUs (AMD EPYC)."]}}